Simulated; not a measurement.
{"formula": "SiAs4Se8", "space_group": "F-43m", "property": "point defect", "of": {"defect": "Al on Si's site"}, "method": {"name": "r²SCAN+rVV10 supercell at one k-point, searched from several starting structures in PBEsol, corrected for its size, and set against HSE06's band edges", "program": "VASP 6.6.1, with our DFT code for the band edges and the permittivity, and pydefect 0.10.1 for the correction", "known_error": "Twenty-four acceptors' levels were 0.26 eV from measured ones on average, and mostly too deep; formation energies were 0.5 eV off for Schottky and Frenkel pairs, nearly all in halides, and a like calculation of neutral oxygen vacancies was 0.8 eV off."}, "notes": ["Charges from +1 to −1 were calculated, in a supercell of 52 atoms whose images lie 10.9 Å apart. There, at one mean-value k-point, away from Γ, VASP relaxed seven defect structures with PBEsol, and then, with r²SCAN+rVV10, the best at each charge that the defect held. A relaxation stops, often at its first step in the second functional, once it is predicted to gain under 4 meV more in the first or 8 meV in the second, and that gain is counted. One that runs out of steps may have up to 50 meV left. The size correction (after Kumagai and Oba) uses a static permittivity of 28.", "Only the nearest neighbours are listed, so longer bonds may be left out."], "caution": "Some of these results are doubtful; see the notes after them.", "structure": {"cell": {"a": 10.911}, "sites": [["Si", "4a", 0, 0, 0], ["As", "16e", 0.3853, 0.3853, 0.3853], ["Se", "16e", 0.1207, 0.1207, 0.1207], ["Se", "16e", 0.6193, 0.6193, 0.6193]], "relaxed_in": "r²SCAN+rVV10", "starting_structure": "a calculated one from the Open Quantum Materials Database"}, "values": {"host_band_gap_eV": 1.03, "stable_charges": [0, -1], "transition_levels": [{"charges": "0/-1", "above_valence_band_eV": 0.01, "below_conduction_band_eV": 1.02, "kind": "shallow acceptor"}], "formation_energy_with_fermi_level_at_valence_band_top_eV": {"0": 0.42, "-1": 0.43}, "formation_energy_with_fermi_level_in_mid_gap_eV": -0.08, "growth_for_these_energies": {"favours_the_defect": "most", "chemical_potentials_from_elements_at_0_K_eV": {"Al": -2.48, "Si": -1.51}, "in_equilibrium_with": ["the phases into which the crystal would decompose, in its place", "elemental Se", "solid SiSe₂ (structure by analogy)", "solid Al₂Se₃ from the Materials Project"]}}, "ground_state": {"method": "r²SCAN+rVV10", "program": "our DFT code", "energy_above_hull_meV_per_atom": 49, "magnetic_order": "none"}, "notes_on_the_results": {"notes": ["Aligned by the mean electrostatic potential, HSE06's valence-band top lies 0.15 eV below r²SCAN+rVV10's, and its conduction-band bottom 0.18 eV above r²SCAN+rVV10's, whose gap is 0.69 eV with the supercell's settings. Unless it is said below, a deep level stays put while those edges move, so its depth changes by that edge's shift.", "The level (0/−1) is shallow: no deeper state of its hole was found by a search that began in PBEsol, and a hydrogen-like model with a calculated band mass of 0.57 free-electron masses binds it by roughly 0.01 eV.", "At a charge of −1, it has 4 Se at 2.38 Å, where Si had 4 Se at 2.28 Å.", "These energies put the crystal 49 meV per atom above its competing phases of other formulas, so it is taken as level with them, which narrows the chemical potentials' range or fixes them.", "With the Fermi level less than 0.60 eV below the conduction-band bottom its energy is below zero, so it would form until it had pushed the Fermi level back.", "The remaining notes are on the crystal's structure and ground state.", "At its size, the gap in r²SCAN+rVV10 is typically 20 to 40% too narrow, by our tests, and can be under half the real one."]}, "run_times": {"this_property": ["Our DFT code, r²SCAN single point, 2 runs (13 atoms): 17 s (5×5×5 k-mesh) and 18 s (3×3×3 k-mesh) on 4 vCPUs (Intel Xeon Platinum 8259CL).", "Our DFT code, r²SCAN single point with band energies, 2 runs (13 atoms, 4×4×4 k-mesh): 17 s (bands at 21 k-points) and 30 s (bands at 34 k-points) on 4 vCPUs.", "Our DFT code, HSE06 single point (13 atoms, 4×4×4 k-mesh): 64 s on 16 vCPUs (AMD EPYC).", "Our DFT code, r²SCAN single point with band energies (13 atoms, 4×4×4 k-mesh, bands at 4 k-points): 14 s on 4 vCPUs (AMD EPYC).", "Our DFT code, r²SCAN DFPT Γ-point phonons, permittivity and Born charges with their ground state (13 atoms, 4×4×4 k-mesh, 6×6×6 k-mesh for the density and further k-points of its own for the field's response): 80 s on 16 vCPUs (AMD EPYC).", "pydefect, finite-size charge corrections, 9 runs: 2 to 3 s each on 4 vCPUs (AMD EPYC), summing to 19 s.", "Its runs, timed or not, include those on the perfect crystal, and any on an element, but not those behind its hull of competing phases."]}}